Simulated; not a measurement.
{"series": "Wet etching of SiH₂(SiH₃)–SiH₃, with 3 further water molecules", "what_changes": "the etchant", "about": "These values are gathered from the members' own records, and the series may have further members that aren't given here. A pair of members is compared in the methods that have both. The methods disagree on it if two put it in opposite orders, each by more than any stated margin, and it's otherwise too close to tell if one is within that margin. Signs are counted likewise. A percentage is null where the mean size is within the margin. Agreement between methods doesn't show that they're right.", "quantities": [{"quantity": "the free-energy barrier at 25 °C, in kJ/mol, as the largest rise from the separate reactants, their complex or an intermediate", "methods_and_checks": ["Each cluster is a free molecule, whose name gives the bond that breaks after a dash, or as atoms 1 and 2 of its SMILES, and one step's rate isn't a film's etch rate. The functionals' values are def2-TZVPD single points by PySCF 2.15.1, in SMD water unless another continuum is named, on B3LYP-D4's structures, which a learned potential proposed, and with B3LYP-D4's vibrations. Any CCSD(T) is Psi4 1.11's DLPNO, with MP2's correction to the basis limit and ωB97M-V's solvation. The separate reactants are the cluster alone, and the etchant with its waters, each at 1 mol/L but for water, which is pure. Every method's barrier is along the path whose top is the lowest found by ωB97M-V, though it may start from a minimum beside that path, and every method's highest free energy is on that same path, which needn't be the lowest by the other methods. These calculations missed their check against measurements. ωB97M-V's barriers are 13 kJ/mol (17%) off on average for molecules in water, and order 49 of 53 clearly different pairs rightly, but its differences are about as far off as the measured ones are large. Against films' etch rates it's 27 kJ/mol (30%) off for Si, Ge and their compounds, and 44 (54%) too low for metals' oxides. It orders only 24 of 35 clear pairs of films rightly, and wrongly makes nitride faster than silica in dilute HF, and Ge slower than Si in H₂O₂.", {"for": ["OH⁻", "H₃O⁺ (hydrolysis)", "water, helped by HF", "water, helped by F⁻", "water, helped by H₃PO₄", "water, helped by NH₃", "water, helped by ethylenediamine", "OH⁻ with N(CH₃)₄⁺"], "about": "Water's own path also runs in such a bath, so a barrier above water's doesn't mean that this etchant slows the step."}, {"for": ["H₃O⁺ (hydrolysis)"], "about": "H₃O⁺ has to stay beside the bond, and one of its own few waters attacks, so its barrier is probably higher than in a bath. "}, {"for": ["two HF", "HF with H₃O⁺", "F⁻ with NH₄⁺", "HF₂⁻ with NH₄⁺", "HF with HCl", "HF with acetic acid", "HCl", "OH⁻ with N(CH₃)₄⁺", "H₂O₂ with H₃O⁺, as an oxidant", "H₂O₂ with HF, as an oxidant", "H₂O₂ with F⁻, as an oxidant", "H₂O₂ with NH₃, as an oxidant", "H₂O₂ with HCl, as an oxidant", "H₂SO₅, as an oxidant"], "about": "The etchant's parts start together, and the cost of bringing them together from a dilute bath is left out."}, {"for": ["H₂O₂, as an oxidant", "HO₂⁻, as an oxidant", "H₂O₂ with H₃O⁺, as an oxidant", "H₂O₂ with HF, as an oxidant", "H₂O₂ with F⁻, as an oxidant", "H₂O₂ with NH₃, as an oxidant", "H₂O₂ with HCl, as an oxidant", "H₂SO₅, as an oxidant"], "about": "In our oxidations by peroxides, ωB97M-V is on average 14 kJ/mol (about 12% of the barrier) above CCSD(T) at 100 highest saddles whose O–O is over 1.7 Å, by up to 49, but on average level with it at 292 shorter ones. So a barrier with a long O–O is probably too high, and its choice between two mechanisms with unlike O–O lengths is unreliable."}, {"for": ["H₂O₂, as an oxidant", "HO₂⁻, as an oxidant", "H₂O₂ with H₃O⁺, as an oxidant", "H₂O₂ with HF, as an oxidant", "H₂O₂ with F⁻, as an oxidant", "H₂O₂ with NH₃, as an oxidant", "H₂O₂ with HCl, as an oxidant", "H₂SO₅, as an oxidant", "HOCl, as an oxidant", "ClO⁻, as an oxidant", "Cl₂, as an oxidant", "Br₂, as an oxidant"], "about": "The products' complex is the lowest oxidised form that was found, which may lie further steps beyond the last saddle."}, {"for": ["HOCl, as an oxidant", "ClO⁻, as an oxidant"], "about": "The search sought only the transfer of the oxidant's O, and not of its Cl, which may be much faster."}], "members": [{"member": "water", "note": "Direct.", "ωB97M-V": 130.7, "PBE0-D3(BJ)": 128.6, "r²SCAN-D4": 124.9, "LC-ωPBE-D3(BJ)": 140.4, "CCSD(T)": 151.0, "ωB97M-V in C-PCM": 142.5}, {"member": "OH⁻", "note": "Associative.", "ωB97M-V": 54.0, "PBE0-D3(BJ)": 58.5, "r²SCAN-D4": 56.4, "LC-ωPBE-D3(BJ)": 72.1, "CCSD(T)": 60.1, "ωB97M-V in C-PCM": 46.0}, {"member": "H₃O⁺ (hydrolysis)", "note": "Direct.", "PBE0-D3(BJ)": 174.5, "r²SCAN-D4": 168.4, "LC-ωPBE-D3(BJ)": 185.8, "CCSD(T)": 193.4, "ωB97M-V in C-PCM": 185.3}, {"member": "HF", "note": "Direct.", "ωB97M-V": 103.8, "PBE0-D3(BJ)": 108.6, "r²SCAN-D4": 103.5, "LC-ωPBE-D3(BJ)": 116.0, "CCSD(T)": 117.9, "ωB97M-V in C-PCM": 113.1}, {"member": "F⁻", "note": "Associative. Its record lists a doubt.", "ωB97M-V": 98.0, "PBE0-D3(BJ)": 107.7, "r²SCAN-D4": 103.8, "LC-ωPBE-D3(BJ)": 122.0, "CCSD(T)": 110.4, "ωB97M-V in C-PCM": 94.7}, {"member": "HF₂⁻", "note": "Associative. Its record lists a doubt.", "ωB97M-V": 114.3, "PBE0-D3(BJ)": 123.4, "r²SCAN-D4": 115.2, "LC-ωPBE-D3(BJ)": 137.8, "CCSD(T)": 131.1, "ωB97M-V in C-PCM": 109.8}, {"member": "two HF", "note": "Direct. Its zero leaves out the coming together of HF and HF from a dilute bath, whose free energy is +4 kJ/mol by ωB97M-V at 1 mol/L, from three waters round each.", "ωB97M-V": 121.7, "PBE0-D3(BJ)": 126.0, "r²SCAN-D4": 119.5, "LC-ωPBE-D3(BJ)": 135.2, "CCSD(T)": 136.9, "ωB97M-V in C-PCM": 133.9}, {"member": "H₂F₃⁻", "note": "Associative.", "ωB97M-V": 100.3, "PBE0-D3(BJ)": 107.0, "r²SCAN-D4": 97.1, "LC-ωPBE-D3(BJ)": 115.8, "CCSD(T)": 117.5, "ωB97M-V in C-PCM": 107.3}, {"member": "HF with H₃O⁺", "note": "Direct. Its zero leaves out the coming together of HF and H₃O⁺ from a dilute bath, whose free energy is +21 kJ/mol by ωB97M-V at 1 mol/L, from three waters round each.", "ωB97M-V": 137.2, "PBE0-D3(BJ)": 140.4, "r²SCAN-D4": 138.8, "LC-ωPBE-D3(BJ)": 150.4, "CCSD(T)": 150.9, "ωB97M-V in C-PCM": 159.1}, {"member": "F⁻ with NH₄⁺", "note": "Associative. Its zero leaves out the coming together of F⁻ and NH₄⁺ from a dilute bath, whose free energy is −6 kJ/mol by ωB97M-V at 1 mol/L, from three waters round each.", "ωB97M-V": 120.0, "PBE0-D3(BJ)": 125.1, "r²SCAN-D4": 118.2, "LC-ωPBE-D3(BJ)": 138.4, "CCSD(T)": 136.8, "ωB97M-V in C-PCM": 109.8}, {"member": "HF₂⁻ with NH₄⁺", "note": "Associative. Its zero leaves out the coming together of HF₂⁻ and NH₄⁺ from a dilute bath, whose free energy is +11 kJ/mol by ωB97M-V at 1 mol/L, from three waters round each.", "ωB97M-V": 101.5, "PBE0-D3(BJ)": 104.9, "r²SCAN-D4": 106.5, "LC-ωPBE-D3(BJ)": 114.4, "CCSD(T)": 108.9, "ωB97M-V in C-PCM": 105.1}, {"member": "HF with HCl", "note": "Direct. Its zero leaves out the coming together of Cl⁻, H₃O⁺ and HF from a dilute bath, whose free energy is +45 kJ/mol by ωB97M-V at 1 mol/L, from three waters round each. Its record lists a doubt.", "ωB97M-V": 132.5, "PBE0-D3(BJ)": 135.5, "r²SCAN-D4": 133.1, "LC-ωPBE-D3(BJ)": 145.0, "CCSD(T)": 143.9, "ωB97M-V in C-PCM": 145.7}, {"member": "HF with acetic acid", "note": "Associative. Its zero leaves out the coming together of C₂H₄O₂ and HF from a dilute bath, whose free energy is +5 kJ/mol by ωB97M-V at 1 mol/L, from three waters round each.", "ωB97M-V": 102.3, "PBE0-D3(BJ)": 108.6, "r²SCAN-D4": 102.1, "LC-ωPBE-D3(BJ)": 113.3, "ωB97M-V in C-PCM": 113.1}, {"member": "water, helped by HF", "note": "Direct.", "ωB97M-V": 139.7, "PBE0-D3(BJ)": 142.7, "r²SCAN-D4": 137.7, "LC-ωPBE-D3(BJ)": 150.5, "CCSD(T)": 155.4, "ωB97M-V in C-PCM": 147.2}, {"member": "water, helped by F⁻", "note": "Direct. Its record lists a doubt.", "ωB97M-V": 127.1, "PBE0-D3(BJ)": 130.4, "r²SCAN-D4": 131.4, "LC-ωPBE-D3(BJ)": 146.5, "CCSD(T)": 139.6, "ωB97M-V in C-PCM": 113.4}, {"member": "H₃PO₄", "note": "Direct.", "ωB97M-V": 133.5, "PBE0-D3(BJ)": 132.5, "r²SCAN-D4": 130.1, "LC-ωPBE-D3(BJ)": 142.8, "ωB97M-V in C-PCM": 138.4}, {"member": "water, helped by H₃PO₄", "note": "Direct.", "ωB97M-V": 143.0, "PBE0-D3(BJ)": 140.2, "r²SCAN-D4": 139.7, "LC-ωPBE-D3(BJ)": 149.8, "ωB97M-V in C-PCM": 151.4}, {"member": "HCl", "note": "Direct. Its zero leaves out the coming together of Cl⁻ and H₃O⁺ from a dilute bath, whose free energy is +22 kJ/mol by ωB97M-V at 1 mol/L, from three waters round each.", "ωB97M-V": 126.4, "PBE0-D3(BJ)": 130.8, "r²SCAN-D4": 133.0, "LC-ωPBE-D3(BJ)": 135.0, "CCSD(T)": 135.2, "ωB97M-V in C-PCM": 131.1}, {"member": "NH₃", "note": "Direct.", "ωB97M-V": 149.9, "PBE0-D3(BJ)": 145.7, "r²SCAN-D4": 147.5, "LC-ωPBE-D3(BJ)": 157.4, "CCSD(T)": 164.0, "ωB97M-V in C-PCM": 151.6}, {"member": "water, helped by NH₃", "note": "Associative.", "ωB97M-V": 85.0, "PBE0-D3(BJ)": 81.7, "r²SCAN-D4": 83.2, "LC-ωPBE-D3(BJ)": 92.8, "ωB97M-V in C-PCM": 90.6}, {"member": "water, helped by ethylenediamine", "note": "Associative.", "ωB97M-V": 71.6, "PBE0-D3(BJ)": 72.7, "r²SCAN-D4": 75.4, "LC-ωPBE-D3(BJ)": 81.2, "ωB97M-V in C-PCM": 74.6}, {"member": "OH⁻ with N(CH₃)₄⁺", "note": "Associative. Its zero leaves out the coming together of C₄H₁₂N⁺ and OH⁻ from a dilute bath, whose free energy is +6 kJ/mol by ωB97M-V at 1 mol/L, from three waters round each.", "ωB97M-V": 45.8, "PBE0-D3(BJ)": 59.7, "r²SCAN-D4": 59.7, "LC-ωPBE-D3(BJ)": 69.4, "ωB97M-V in C-PCM": 40.2}, {"member": "NH₂O⁻", "note": "Associative.", "ωB97M-V": 70.7, "PBE0-D3(BJ)": 79.6, "r²SCAN-D4": 71.3, "LC-ωPBE-D3(BJ)": 89.4, "CCSD(T)": 82.2, "ωB97M-V in C-PCM": 65.6}, {"member": "HO₂⁻, keeping its O–O bond", "note": "Associative. Its record lists a doubt.", "ωB97M-V": 75.6, "PBE0-D3(BJ)": 86.7, "r²SCAN-D4": 83.9, "LC-ωPBE-D3(BJ)": 99.6, "CCSD(T)": 86.9, "ωB97M-V in C-PCM": 66.9}, {"member": "H₂O₂, as an oxidant", "note": "Oxidation in several steps.", "ωB97M-V": 134.6, "PBE0-D3(BJ)": 119.3, "r²SCAN-D4": 95.1, "LC-ωPBE-D3(BJ)": 153.9, "CCSD(T)": 140.4, "ωB97M-V in C-PCM": 144.3}, {"member": "HO₂⁻, as an oxidant", "note": "Oxidation in several steps.", "ωB97M-V": 62.1, "PBE0-D3(BJ)": 55.7, "r²SCAN-D4": 40.2, "LC-ωPBE-D3(BJ)": 87.9, "CCSD(T)": 55.9, "ωB97M-V in C-PCM": 55.3}, {"member": "H₂O₂ with H₃O⁺, as an oxidant", "note": "Oxidation in one step. Its zero leaves out the coming together of H₂O₂ and H₃O⁺ from a dilute bath, whose free energy is +17 kJ/mol by ωB97M-V at 1 mol/L, from three waters round each. Its record lists a doubt.", "ωB97M-V": 135.9, "PBE0-D3(BJ)": 126.1, "LC-ωPBE-D3(BJ)": 153.7, "CCSD(T)": 140.8, "ωB97M-V in C-PCM": 144.4}, {"member": "H₂O₂ with HF, as an oxidant", "note": "Oxidation in one step. Its zero leaves out the coming together of HF and H₂O₂ from a dilute bath, whose free energy is +10 kJ/mol by ωB97M-V at 1 mol/L, from three waters round each.", "ωB97M-V": 129.9, "PBE0-D3(BJ)": 114.5, "r²SCAN-D4": 80.7, "LC-ωPBE-D3(BJ)": 151.1, "CCSD(T)": 125.6, "ωB97M-V in C-PCM": 136.3}, {"member": "H₂O₂ with F⁻, as an oxidant", "note": "Oxidation in several steps. Its zero leaves out the coming together of F⁻ and H₂O₂ from a dilute bath, whose free energy is −6 kJ/mol by ωB97M-V at 1 mol/L, from three waters round each.", "ωB97M-V": 122.8, "PBE0-D3(BJ)": 107.3, "r²SCAN-D4": 78.8, "LC-ωPBE-D3(BJ)": 149.6, "CCSD(T)": 116.9, "ωB97M-V in C-PCM": 108.9}, {"member": "H₂O₂ with NH₃, as an oxidant", "note": "Oxidation in several steps. Its zero leaves out the coming together of NH₃ and H₂O₂ from a dilute bath, whose free energy is +3 kJ/mol by ωB97M-V at 1 mol/L, from three waters round each.", "ωB97M-V": 86.0, "PBE0-D3(BJ)": 79.0, "LC-ωPBE-D3(BJ)": 106.4, "CCSD(T)": 85.4, "ωB97M-V in C-PCM": 90.6}, {"member": "H₂O₂ with HCl, as an oxidant", "note": "Oxidation in one step. Its zero leaves out the coming together of Cl⁻, H₃O⁺ and H₂O₂ from a dilute bath, whose free energy is +42 kJ/mol by ωB97M-V at 1 mol/L, from three waters round each. Its record lists a doubt.", "ωB97M-V": 133.3, "PBE0-D3(BJ)": 125.3, "LC-ωPBE-D3(BJ)": 150.2, "CCSD(T)": 134.6, "ωB97M-V in C-PCM": 139.4}, {"member": "H₂SO₅, as an oxidant", "note": "Oxidation in one step. Its zero leaves out the coming together of HSO₅⁻ and H₃O⁺ from a dilute bath, whose free energy is +20 kJ/mol by ωB97M-V at 1 mol/L, from three waters round each. Its record lists a doubt.", "ωB97M-V": 134.3, "PBE0-D3(BJ)": 117.3, "r²SCAN-D4": 89.8, "LC-ωPBE-D3(BJ)": 148.1, "ωB97M-V in C-PCM": 152.1}, {"member": "HOCl, as an oxidant", "note": "Oxidation in one step.", "ωB97M-V": 113.8, "PBE0-D3(BJ)": 96.9, "r²SCAN-D4": 70.7, "LC-ωPBE-D3(BJ)": 131.5, "CCSD(T)": 118.2, "ωB97M-V in C-PCM": 124.2}, {"member": "ClO⁻, as an oxidant", "note": "Oxidation in several steps.", "ωB97M-V": 60.1, "PBE0-D3(BJ)": 55.3, "LC-ωPBE-D3(BJ)": 81.4, "CCSD(T)": 63.4, "ωB97M-V in C-PCM": 59.1}, {"member": "Cl₂, as an oxidant", "note": "Oxidation in one step.", "ωB97M-V": 101.6, "PBE0-D3(BJ)": 86.0, "r²SCAN-D4": 78.8, "LC-ωPBE-D3(BJ)": 113.3, "CCSD(T)": 103.2, "ωB97M-V in C-PCM": 106.2}, {"member": "Br₂, as an oxidant", "note": "Oxidation in one step. Its record lists a doubt.", "ωB97M-V": 88.9, "PBE0-D3(BJ)": 61.6, "r²SCAN-D4": 51.8, "LC-ωPBE-D3(BJ)": 98.6, "ωB97M-V in C-PCM": 87.9}]}, {"quantity": "the path's highest free energy above the separate reactants at 25 °C, in kJ/mol", "methods_and_checks": ["Each cluster is a free molecule, whose name gives the bond that breaks after a dash, or as atoms 1 and 2 of its SMILES, and one step's rate isn't a film's etch rate. The functionals' values are def2-TZVPD single points by PySCF 2.15.1, in SMD water unless another continuum is named, on B3LYP-D4's structures, which a learned potential proposed, and with B3LYP-D4's vibrations. Any CCSD(T) is Psi4 1.11's DLPNO, with MP2's correction to the basis limit and ωB97M-V's solvation. The separate reactants are the cluster alone, and the etchant with its waters, each at 1 mol/L but for water, which is pure. Every method's barrier is along the path whose top is the lowest found by ωB97M-V, though it may start from a minimum beside that path, and every method's highest free energy is on that same path, which needn't be the lowest by the other methods. These calculations missed their check against measurements. ωB97M-V's barriers are 13 kJ/mol (17%) off on average for molecules in water, and order 49 of 53 clearly different pairs rightly, but its differences are about as far off as the measured ones are large. Against films' etch rates it's 27 kJ/mol (30%) off for Si, Ge and their compounds, and 44 (54%) too low for metals' oxides. It orders only 24 of 35 clear pairs of films rightly, and wrongly makes nitride faster than silica in dilute HF, and Ge slower than Si in H₂O₂.", {"for": ["OH⁻", "H₃O⁺ (hydrolysis)", "water, helped by HF", "water, helped by F⁻", "water, helped by H₃PO₄", "water, helped by NH₃", "water, helped by ethylenediamine", "OH⁻ with N(CH₃)₄⁺"], "about": "Water's own path also runs in such a bath, so a barrier above water's doesn't mean that this etchant slows the step."}, {"for": ["H₃O⁺ (hydrolysis)"], "about": "H₃O⁺ has to stay beside the bond, and one of its own few waters attacks, so its barrier is probably higher than in a bath. "}, {"for": ["two HF", "HF with H₃O⁺", "F⁻ with NH₄⁺", "HF₂⁻ with NH₄⁺", "HF with HCl", "HF with acetic acid", "HCl", "OH⁻ with N(CH₃)₄⁺", "H₂O₂ with H₃O⁺, as an oxidant", "H₂O₂ with HF, as an oxidant", "H₂O₂ with F⁻, as an oxidant", "H₂O₂ with NH₃, as an oxidant", "H₂O₂ with HCl, as an oxidant", "H₂SO₅, as an oxidant"], "about": "The etchant's parts start together, and the cost of bringing them together from a dilute bath is left out."}, {"for": ["H₂O₂, as an oxidant", "HO₂⁻, as an oxidant", "H₂O₂ with H₃O⁺, as an oxidant", "H₂O₂ with HF, as an oxidant", "H₂O₂ with F⁻, as an oxidant", "H₂O₂ with NH₃, as an oxidant", "H₂O₂ with HCl, as an oxidant", "H₂SO₅, as an oxidant"], "about": "In our oxidations by peroxides, ωB97M-V is on average 14 kJ/mol (about 12% of the barrier) above CCSD(T) at 100 highest saddles whose O–O is over 1.7 Å, by up to 49, but on average level with it at 292 shorter ones. So a barrier with a long O–O is probably too high, and its choice between two mechanisms with unlike O–O lengths is unreliable."}, {"for": ["H₂O₂, as an oxidant", "HO₂⁻, as an oxidant", "H₂O₂ with H₃O⁺, as an oxidant", "H₂O₂ with HF, as an oxidant", "H₂O₂ with F⁻, as an oxidant", "H₂O₂ with NH₃, as an oxidant", "H₂O₂ with HCl, as an oxidant", "H₂SO₅, as an oxidant", "HOCl, as an oxidant", "ClO⁻, as an oxidant", "Cl₂, as an oxidant", "Br₂, as an oxidant"], "about": "The products' complex is the lowest oxidised form that was found, which may lie further steps beyond the last saddle."}, {"for": ["HOCl, as an oxidant", "ClO⁻, as an oxidant"], "about": "The search sought only the transfer of the oxidant's O, and not of its Cl, which may be much faster."}], "members": [{"member": "water", "ωB97M-V": 130.7, "PBE0-D3(BJ)": 128.6, "r²SCAN-D4": 124.9, "LC-ωPBE-D3(BJ)": 140.4, "CCSD(T)": 151.0, "ωB97M-V in C-PCM": 142.5}, {"member": "OH⁻", "ωB97M-V": 54.0, "PBE0-D3(BJ)": 58.5, "r²SCAN-D4": 56.4, "LC-ωPBE-D3(BJ)": 72.1, "CCSD(T)": 60.1, "ωB97M-V in C-PCM": 46.0}, {"member": "H₃O⁺ (hydrolysis)", "PBE0-D3(BJ)": 174.5, "r²SCAN-D4": 168.4, "LC-ωPBE-D3(BJ)": 185.8, "CCSD(T)": 193.4, "ωB97M-V in C-PCM": 185.3}, {"member": "HF", "ωB97M-V": 103.8, "PBE0-D3(BJ)": 108.6, "r²SCAN-D4": 103.5, "LC-ωPBE-D3(BJ)": 116.0, "CCSD(T)": 117.9, "ωB97M-V in C-PCM": 113.1}, {"member": "F⁻", "ωB97M-V": 98.0, "PBE0-D3(BJ)": 107.7, "r²SCAN-D4": 103.8, "LC-ωPBE-D3(BJ)": 122.0, "CCSD(T)": 110.4, "ωB97M-V in C-PCM": 94.7}, {"member": "HF₂⁻", "ωB97M-V": 114.3, "PBE0-D3(BJ)": 123.4, "r²SCAN-D4": 115.2, "LC-ωPBE-D3(BJ)": 137.8, "CCSD(T)": 131.1, "ωB97M-V in C-PCM": 109.8}, {"member": "two HF", "ωB97M-V": 121.7, "PBE0-D3(BJ)": 126.0, "r²SCAN-D4": 119.5, "LC-ωPBE-D3(BJ)": 135.2, "CCSD(T)": 136.9, "ωB97M-V in C-PCM": 133.9}, {"member": "H₂F₃⁻", "ωB97M-V": 100.3, "PBE0-D3(BJ)": 107.0, "r²SCAN-D4": 97.1, "LC-ωPBE-D3(BJ)": 115.8, "CCSD(T)": 117.5, "ωB97M-V in C-PCM": 107.3}, {"member": "HF with H₃O⁺", "ωB97M-V": 137.2, "PBE0-D3(BJ)": 140.4, "r²SCAN-D4": 138.8, "LC-ωPBE-D3(BJ)": 150.4, "CCSD(T)": 150.9, "ωB97M-V in C-PCM": 159.1}, {"member": "F⁻ with NH₄⁺", "ωB97M-V": 120.0, "PBE0-D3(BJ)": 125.1, "r²SCAN-D4": 118.2, "LC-ωPBE-D3(BJ)": 138.4, "CCSD(T)": 136.8, "ωB97M-V in C-PCM": 109.8}, {"member": "HF₂⁻ with NH₄⁺", "ωB97M-V": 101.5, "PBE0-D3(BJ)": 104.9, "r²SCAN-D4": 106.5, "LC-ωPBE-D3(BJ)": 114.4, "CCSD(T)": 108.9, "ωB97M-V in C-PCM": 105.1}, {"member": "HF with HCl", "ωB97M-V": 132.5, "PBE0-D3(BJ)": 135.5, "r²SCAN-D4": 133.1, "LC-ωPBE-D3(BJ)": 145.0, "CCSD(T)": 143.9, "ωB97M-V in C-PCM": 145.7}, {"member": "HF with acetic acid", "ωB97M-V": 102.3, "PBE0-D3(BJ)": 108.6, "r²SCAN-D4": 102.1, "LC-ωPBE-D3(BJ)": 113.3, "ωB97M-V in C-PCM": 113.1}, {"member": "water, helped by HF", "ωB97M-V": 139.7, "PBE0-D3(BJ)": 142.7, "r²SCAN-D4": 137.7, "LC-ωPBE-D3(BJ)": 150.5, "CCSD(T)": 155.4, "ωB97M-V in C-PCM": 147.2}, {"member": "water, helped by F⁻", "ωB97M-V": 127.1, "PBE0-D3(BJ)": 130.4, "r²SCAN-D4": 131.4, "LC-ωPBE-D3(BJ)": 146.5, "CCSD(T)": 139.6, "ωB97M-V in C-PCM": 113.4}, {"member": "H₃PO₄", "ωB97M-V": 133.5, "PBE0-D3(BJ)": 132.5, "r²SCAN-D4": 130.1, "LC-ωPBE-D3(BJ)": 142.8, "ωB97M-V in C-PCM": 138.4}, {"member": "water, helped by H₃PO₄", "ωB97M-V": 143.0, "PBE0-D3(BJ)": 140.2, "r²SCAN-D4": 139.7, "LC-ωPBE-D3(BJ)": 149.8, "ωB97M-V in C-PCM": 151.4}, {"member": "HCl", "ωB97M-V": 126.4, "PBE0-D3(BJ)": 130.8, "r²SCAN-D4": 133.0, "LC-ωPBE-D3(BJ)": 135.0, "CCSD(T)": 135.2, "ωB97M-V in C-PCM": 131.1}, {"member": "NH₃", "ωB97M-V": 149.9, "PBE0-D3(BJ)": 145.7, "r²SCAN-D4": 147.5, "LC-ωPBE-D3(BJ)": 157.4, "CCSD(T)": 164.0, "ωB97M-V in C-PCM": 151.6}, {"member": "water, helped by NH₃", "ωB97M-V": 85.0, "PBE0-D3(BJ)": 81.7, "r²SCAN-D4": 83.2, "LC-ωPBE-D3(BJ)": 92.8, "ωB97M-V in C-PCM": 90.6}, {"member": "water, helped by ethylenediamine", "ωB97M-V": 71.6, "PBE0-D3(BJ)": 72.7, "r²SCAN-D4": 75.4, "LC-ωPBE-D3(BJ)": 81.2, "ωB97M-V in C-PCM": 74.6}, {"member": "OH⁻ with N(CH₃)₄⁺", "ωB97M-V": 45.8, "PBE0-D3(BJ)": 59.7, "r²SCAN-D4": 59.7, "LC-ωPBE-D3(BJ)": 69.4, "ωB97M-V in C-PCM": 40.2}, {"member": "NH₂O⁻", "ωB97M-V": 70.7, "PBE0-D3(BJ)": 79.6, "r²SCAN-D4": 71.3, "LC-ωPBE-D3(BJ)": 89.4, "CCSD(T)": 82.2, "ωB97M-V in C-PCM": 65.6}, {"member": "HO₂⁻, keeping its O–O bond", "ωB97M-V": 75.6, "PBE0-D3(BJ)": 86.7, "r²SCAN-D4": 83.9, "LC-ωPBE-D3(BJ)": 99.6, "CCSD(T)": 86.9, "ωB97M-V in C-PCM": 66.9}, {"member": "H₂O₂, as an oxidant", "ωB97M-V": 134.6, "PBE0-D3(BJ)": 119.3, "r²SCAN-D4": 95.1, "LC-ωPBE-D3(BJ)": 153.9, "CCSD(T)": 140.4, "ωB97M-V in C-PCM": 144.3}, {"member": "HO₂⁻, as an oxidant", "ωB97M-V": 62.1, "PBE0-D3(BJ)": 55.7, "r²SCAN-D4": 40.2, "LC-ωPBE-D3(BJ)": 87.9, "CCSD(T)": 55.9, "ωB97M-V in C-PCM": 55.3}, {"member": "H₂O₂ with H₃O⁺, as an oxidant", "ωB97M-V": 135.9, "PBE0-D3(BJ)": 126.1, "LC-ωPBE-D3(BJ)": 153.7, "CCSD(T)": 140.8, "ωB97M-V in C-PCM": 144.4}, {"member": "H₂O₂ with HF, as an oxidant", "ωB97M-V": 129.9, "PBE0-D3(BJ)": 114.5, "r²SCAN-D4": 80.7, "LC-ωPBE-D3(BJ)": 151.1, "CCSD(T)": 125.6, "ωB97M-V in C-PCM": 136.3}, {"member": "H₂O₂ with F⁻, as an oxidant", "ωB97M-V": 122.8, "PBE0-D3(BJ)": 107.3, "r²SCAN-D4": 78.8, "LC-ωPBE-D3(BJ)": 149.6, "CCSD(T)": 116.9, "ωB97M-V in C-PCM": 108.9}, {"member": "H₂O₂ with NH₃, as an oxidant", "ωB97M-V": 86.0, "PBE0-D3(BJ)": 79.0, "LC-ωPBE-D3(BJ)": 106.4, "CCSD(T)": 85.4, "ωB97M-V in C-PCM": 90.6}, {"member": "H₂O₂ with HCl, as an oxidant", "ωB97M-V": 133.3, "PBE0-D3(BJ)": 125.3, "LC-ωPBE-D3(BJ)": 150.2, "CCSD(T)": 134.6, "ωB97M-V in C-PCM": 139.4}, {"member": "H₂SO₅, as an oxidant", "ωB97M-V": 134.3, "PBE0-D3(BJ)": 117.3, "r²SCAN-D4": 89.8, "LC-ωPBE-D3(BJ)": 148.1, "ωB97M-V in C-PCM": 152.1}, {"member": "HOCl, as an oxidant", "ωB97M-V": 113.8, "PBE0-D3(BJ)": 96.9, "r²SCAN-D4": 70.7, "LC-ωPBE-D3(BJ)": 131.5, "CCSD(T)": 118.2, "ωB97M-V in C-PCM": 124.2}, {"member": "ClO⁻, as an oxidant", "ωB97M-V": 60.1, "PBE0-D3(BJ)": 55.3, "LC-ωPBE-D3(BJ)": 81.4, "CCSD(T)": 63.4, "ωB97M-V in C-PCM": 59.1}, {"member": "Cl₂, as an oxidant", "ωB97M-V": 101.6, "PBE0-D3(BJ)": 86.0, "r²SCAN-D4": 78.8, "LC-ωPBE-D3(BJ)": 113.3, "CCSD(T)": 103.2, "ωB97M-V in C-PCM": 106.2}, {"member": "Br₂, as an oxidant", "ωB97M-V": 88.9, "PBE0-D3(BJ)": 61.6, "r²SCAN-D4": 51.8, "LC-ωPBE-D3(BJ)": 98.6, "ωB97M-V in C-PCM": 87.9}]}, {"quantity": "the free energy of the whole reaction with the neutral reagent, between separate molecules with no explicit water at 25 °C, in kJ/mol", "methods_and_checks": ["Each cluster is a free molecule, whose name gives the bond that breaks after a dash, or as atoms 1 and 2 of its SMILES, and one step's rate isn't a film's etch rate. The functionals' values are def2-TZVPD single points by PySCF 2.15.1, in SMD water unless another continuum is named, on B3LYP-D4's structures, which a learned potential proposed, and with B3LYP-D4's vibrations. Any CCSD(T) is Psi4 1.11's DLPNO, with MP2's correction to the basis limit and ωB97M-V's solvation. The separate reactants are the cluster alone, and the etchant with its waters, each at 1 mol/L but for water, which is pure.", "Against eight measured equilibria, ωB97M-V's net reactions are 28 kJ/mol (109%) too favourable for the four in which HF replaces a borate's OH, and 6 (47%) off on average for the rest.", {"for": ["HF"], "about": "Against the NBS tables (Wagman et al., J. Phys. Chem. Ref. Data 11, Suppl. 2, 1982), ωB97M-V in SMD hydrates a lone HF 14 kJ/mol (43%) too weakly, and a water 4 kJ/mol (16%) too strongly, which by itself makes the side with HF too high."}], "members": [{"member": "water", "ωB97M-V": -72.9, "PBE0-D3(BJ)": -51.1, "r²SCAN-D4": -63.9, "LC-ωPBE-D3(BJ)": -58.8, "CCSD(T)": -66.5, "ωB97M-V in C-PCM": -77.0}, {"member": "HF", "ωB97M-V": -104.9, "PBE0-D3(BJ)": -81.4, "r²SCAN-D4": -97.3, "LC-ωPBE-D3(BJ)": -89.7, "CCSD(T)": -98.3, "ωB97M-V in C-PCM": -106.2}, {"member": "H₃PO₄", "ωB97M-V": -70.4, "PBE0-D3(BJ)": -49.0, "r²SCAN-D4": -59.4, "LC-ωPBE-D3(BJ)": -59.5, "CCSD(T)": -65.7, "ωB97M-V in C-PCM": -72.8}, {"member": "HCl", "ωB97M-V": -83.7, "PBE0-D3(BJ)": -67.8, "r²SCAN-D4": -74.9, "LC-ωPBE-D3(BJ)": -70.9, "CCSD(T)": -78.4, "ωB97M-V in C-PCM": -81.5}, {"member": "NH₃", "ωB97M-V": -33.5, "PBE0-D3(BJ)": -15.9, "r²SCAN-D4": -24.5, "LC-ωPBE-D3(BJ)": -22.4, "CCSD(T)": -27.5, "ωB97M-V in C-PCM": -32.5}, {"member": "H₂O₂, as an oxidant", "ωB97M-V": -490.0, "PBE0-D3(BJ)": -463.2, "r²SCAN-D4": -476.5, "LC-ωPBE-D3(BJ)": -479.0, "CCSD(T)": -498.5, "ωB97M-V in C-PCM": -492.0}, {"member": "H₂SO₅, as an oxidant", "ωB97M-V": -512.2, "PBE0-D3(BJ)": -485.3, "r²SCAN-D4": -491.1, "LC-ωPBE-D3(BJ)": -504.8, "CCSD(T)": -518.3, "ωB97M-V in C-PCM": -513.3}, {"member": "HOCl, as an oxidant", "ωB97M-V": -405.2, "PBE0-D3(BJ)": -379.7, "r²SCAN-D4": -394.8, "LC-ωPBE-D3(BJ)": -398.3, "CCSD(T)": -408.0, "ωB97M-V in C-PCM": -410.0}, {"member": "Cl₂, as an oxidant", "ωB97M-V": -355.1, "PBE0-D3(BJ)": -337.9, "r²SCAN-D4": -347.9, "LC-ωPBE-D3(BJ)": -350.8, "CCSD(T)": -352.6, "ωB97M-V in C-PCM": -352.6}, {"member": "Br₂, as an oxidant", "ωB97M-V": -273.4, "PBE0-D3(BJ)": -258.4, "r²SCAN-D4": -264.9, "LC-ωPBE-D3(BJ)": -270.2, "CCSD(T)": -267.9, "ωB97M-V in C-PCM": -270.7}], "agreement": {"margin": 4.0, "all methods": {"on_each_member's_sign": {"agree": 10, "disagree": 0}, "on_each_pair's_order": {"agree": 44, "disagree": 0, "too_close_to_tell": 1}}, "PBE0-D3(BJ) against ωB97M-V": {"on_each_member's_sign": {"agree": 10, "disagree": 0}, "on_each_pair's_order": {"agree": 44, "disagree": 0, "too_close_to_tell": 1}, "mean_difference": 21.2, "mean_absolute_difference_as_percent_of_the_mean_size": 8.8, "mean_absolute_difference_in_changes_between_members_as_percent_of_their_mean_size": 2.5}, "r²SCAN-D4 against ωB97M-V": {"on_each_member's_sign": {"agree": 10, "disagree": 0}, "on_each_pair's_order": {"agree": 44, "disagree": 0, "too_close_to_tell": 1}, "mean_difference": 10.6, "mean_absolute_difference_as_percent_of_the_mean_size": 4.4, "mean_absolute_difference_in_changes_between_members_as_percent_of_their_mean_size": 1.9}, "LC-ωPBE-D3(BJ) against ωB97M-V": {"on_each_member's_sign": {"agree": 10, "disagree": 0}, "on_each_pair's_order": {"agree": 44, "disagree": 0, "too_close_to_tell": 1}, "mean_difference": 9.69, "mean_absolute_difference_as_percent_of_the_mean_size": 4.0, "mean_absolute_difference_in_changes_between_members_as_percent_of_their_mean_size": 2.2}, "CCSD(T) against ωB97M-V": {"on_each_member's_sign": {"agree": 10, "disagree": 0}, "on_each_pair's_order": {"agree": 44, "disagree": 0, "too_close_to_tell": 1}, "mean_difference": 1.96, "mean_absolute_difference_as_percent_of_the_mean_size": 2.3, "mean_absolute_difference_in_changes_between_members_as_percent_of_their_mean_size": 2.8}, "ωB97M-V in C-PCM against ωB97M-V": {"on_each_member's_sign": {"agree": 10, "disagree": 0}, "on_each_pair's_order": {"agree": 44, "disagree": 0, "too_close_to_tell": 1}, "mean_difference": -0.73, "mean_absolute_difference_as_percent_of_the_mean_size": 1.0, "mean_absolute_difference_in_changes_between_members_as_percent_of_their_mean_size": 1.5}}}]}